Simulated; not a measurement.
{"formula": "InWO4", "space_group": "P2_1/c", "property": "a calculation that gave no result", "of": {"calculation": "spin-polarised G₀W₀", "settings": {"start": "r²SCAN"}}, "method": {"name": "spin-polarised G₀W₀, for the crystal as relaxed in r²SCAN+U (U = 3 eV on W)", "program": "VASP 6.6.1"}, "notes": ["The remaining notes are on the crystal's structure and ground state.", "The gap in r²SCAN+U may be too narrow, but a U on Mo or W can also open a gap in a crystal that is really a metal.", "The magnetic orders were compared without spin–orbit coupling, which is strong on W, and can change which is lowest.", "r²SCAN+U can choose the wrong magnetic order, or give one to a crystal that really has none.", "A U can give moments to a compound with one d electron that really has none, as it does the metal SrVO₃, and VO₂, whose ions really pair."], "structure": {"cell": {"a": 5.777, "b": 4.72, "c": 5.68, "beta": 110.22}, "sites": [["In", "2a", 0, 0, 0], ["W", "2d", 0.5, 0, 0.5], ["O", "4e", 0.1691, 0.1672, 0.3682], ["O", "4e", 0.3725, 0.7176, 0.6731]], "relaxed_in": "r²SCAN+U (U = 3 eV on W)", "starting_structure": "a calculated one from the Alexandria database"}, "ground_state": {"method": "r²SCAN+U", "program": "our DFT code", "energy_above_hull_meV_per_atom": 38, "magnetic_order": "antiferromagnetic"}, "notes_on_the_results": {"notes": ["In so large a cell the basis's effect is found with parallel spins, and with those r²SCAN+U settled in another state.", "The remaining notes are on the crystal's structure and ground state.", "The crystal lies 38 meV per atom above another structure of this formula, one built by analogy with a form of AlWO₄, in space group Cmmm."]}, "run_times": {"this_calculation": ["VASP, G₀W₀@r²SCAN quasiparticle energies with ground states in r²SCAN+U and r²SCAN (12 atoms, 2 k-points, 384 bands, 100 eV screening cutoff, spin-polarised): 2.4 min on 16 vCPUs (AMD EPYC).", "VASP, G₀W₀@r²SCAN+U quasiparticle energies with their ground state (12 atoms, 2 k-points, 384 bands, 100 eV screening cutoff, spin-polarised): 2.5 min on 16 vCPUs (AMD EPYC).", "Together these used 79 vCPU-minutes."]}}